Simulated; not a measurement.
{"material": "amorphous Sr₀.₇Mg₀.₃O₁ on GaN", "family": "amorphous insulators on GaN and silicon carbide", "design": {"channel": "GaN", "host": "Sr", "guest": "Mg", "share": 0.3, "nitrogen": 0}, "what": "one periodic stack of amorphous Sr₀.₇Mg₀.₃O₁ and GaN(0001), with two interfaces", "formula": "Ga120Mg17Sr40H18N120O66", "method": "Quenched from the melt with the learned potential PET-MAD, and partly relaxed in r²SCAN with the channel's inner planes held. The barriers use this stack's line-up, HSE06 edges for the channel, and dielectric-dependent PBE0 edges for the vibrating glass. The channel is two mirrored halves, whose backs are capped with hydrogen and face each other across a gap.", "check_against_measurements": {"summary": "Barriers for holes were compared with 18 photoemission values from three groups, mostly of simple oxides on GaN. A change of insulator within one group's values was 0.63 eV off, against 1.03 eV for predicting no change, but among the metal oxides alone it was hardly better than predicting no change. Barriers for electrons failed the same check (1.6 eV off, no better than no change), and oxynitrides, the interface's own dipole and the other properties are unchecked.", "properties": {"barrier for holes": {"bar": "missed, with an error in a change of 0.63 eV, where 0.5 was allowed and predicting no change gives 1.03", "least_change_taken_as_resolved": "0.65 eV"}}, "failed": {"barrier for electrons": "an error in a change of 1.63 eV, against a bar of 0.50 and 1.60 for predicting no change"}}, "known_limit": "Against 12 measured cases on GaN and SiC, ten of this method's conduction edges were within about 0.8 eV, as often high as low. MgO's was about 3 eV too low, and that of an oxide of Al and Ti 1.5 eV too high. So a change in the barrier for electrons between insulators was no better than predicting none.", "caveats": ["By our own rule, a cell is partly crystallised if its cations' strongest Bragg peak is over half a perfect crystal's. Glassy ones have 0.15 to 0.4 of it, and some lie between.", "The hybrid's gaps of these glasses can miss those of real films by about 2 eV either way. Silica's is 9.9 eV against a measured 8.9 (Afanas'ev and Stesmans, 2000), and MgO's barriers on GaN are 2.3 eV for holes and 0.1 for electrons, against a measured 1.2 and 2.8 (Supardan and colleagues, 2019)."], "quench_ps": 13.8, "partly_crystallised": false, "strongest_bragg_peak_of_the_cations": 0.158, "barriers_ev": {"electrons": 2.024, "holes": -0.544}, "r2scan_gap_at_one_k_point_ev": 0.301, "largest_force_left_ev_angstrom": 0.087, "structure_from_learned_potential": {"lattice_angstrom": [[9.567, 5.524, 0.0], [-9.567, 5.524, 0.0], [0.0, 0.0, 51.806]], "sites_fractional": [["Ga", 0.9982, 0.5, 0.5444], ["Ga", 0.1692, 0.8349, 0.5329], ["Ga", 0.0063, 0.9999, 0.5413], ["Ga", 0.1648, 0.3307, 0.5433], ["Ga", 0.3344, 0.6668, 0.5442], ["Ga", 0.3355, 0.1748, 0.5412], ["Ga", 0.5039, 0.4981, 0.5327], ["Ga", 0.6641, 0.833, 0.5441], ["Ga", 0.5018, 0.9997, 0.5422], ["Ga", 0.6713, 0.3283, 0.543], ["Ga", 0.832, 0.6625, 0.5429], ["Ga", 0.8405, 0.1653, 0.5429], ["N", 0.1673, 0.6648, 0.5298], ["N", 0.3359, 0.0053, 0.5292], ["N", 0.1667, 0.1685, 0.5285], ["N", 0.3338, 0.4978, 0.53], ["N", 0.4988, 0.8311, 0.5299], ["N", 0.508, 0.3325, 0.528], ["N", 0.6698, 0.6693, 0.5292], ["N", 0.8352, 0.996, 0.5301], ["N", 0.6711, 0.1635, 0.5294], ["N", 0.8335, 0.4989, 0.5299], ["N", 0.9978, 0.8284, 0.5285], ["N", 0.0031, 0.3371, 0.5301], ["Ga", 0.1662, 0.6631, 0.4911], ["Ga", 0.3365, 0.003, 0.4906], ["Ga", 0.1662, 0.1673, 0.4914], ["Ga", 0.3304, 0.4994, 0.4911], ["Ga", 0.5002, 0.833, 0.4922], ["Ga", 0.5017, 0.331, 0.4902], ["Ga", 0.6699, 0.6703, 0.4908], ["Ga", 0.8331, 1.0, 0.4922], ["Ga", 0.6681, 0.1665, 0.492], ["Ga", 0.8334, 0.4995, 0.4922], ["Ga", 0.9974, 0.8328, 0.4904], ["Ga", 0.9997, 0.3334, 0.4923], ["N", 0.0, 0.5, 0.4791], ["N", 0.1667, 0.8333, 0.4791], ["N", 0.0, 0.0, 0.4791], ["N", 0.1667, 0.3333, 0.4791], ["N", 0.3333, 0.6667, 0.4791], ["N", 0.3333, 0.1667, 0.4791], ["N", 0.5, 0.5, 0.4791], ["N", 0.6667, 0.8333, 0.4791], ["N", 0.5, 0.0, 0.4791], ["N", 0.6667, 0.3333, 0.4791], ["N", 0.8333, 0.6667, 0.4791], ["N", 0.8333, 0.1667, 0.4791], ["Ga", 0.0, 0.5, 0.4413], ["Ga", 0.1667, 0.8333, 0.4413], ["Ga", 0.0, 0.0, 0.4413], ["Ga", 0.1667, 0.3333, 0.4413], ["Ga", 0.3333, 0.6667, 0.4413], ["Ga", 0.3333, 0.1667, 0.4413], ["Ga", 0.5, 0.5, 0.4413], ["Ga", 0.6667, 0.8333, 0.4413], ["Ga", 0.5, 0.0, 0.4413], ["Ga", 0.6667, 0.3333, 0.4413], ["Ga", 0.8333, 0.6667, 0.4413], ["Ga", 0.8333, 0.1667, 0.4413], ["N", 0.1667, 0.6667, 0.429], ["N", 0.3333, 1.0, 0.429], ["N", 0.1667, 0.1667, 0.429], ["N", 0.3333, 0.5, 0.429], ["N", 0.5, 0.8333, 0.429], ["N", 0.5, 0.3333, 0.429], ["N", 0.6667, 0.6667, 0.429], ["N", 0.8333, 1.0, 0.429], ["N", 0.6667, 0.1667, 0.429], ["N", 0.8333, 0.5, 0.429], ["N", 0.0, 0.8333, 0.429], ["N", 1.0, 0.3333, 0.429], ["Ga", 0.1667, 0.6667, 0.3912], ["Ga", 0.3333, 1.0, 0.3912], ["Ga", 0.1667, 0.1667, 0.3912], ["Ga", 0.3333, 0.5, 0.3912], ["Ga", 0.5, 0.8333, 0.3912], ["Ga", 0.5, 0.3333, 0.3912], ["Ga", 0.6667, 0.6667, 0.3912], ["Ga", 0.8333, 1.0, 0.3912], ["Ga", 0.6667, 0.1667, 0.3912], ["Ga", 0.8333, 0.5, 0.3912], ["Ga", 0.0, 0.8333, 0.3912], ["Ga", 1.0, 0.3333, 0.3912], ["N", 0.0, 0.5, 0.3788], ["N", 0.1667, 0.8333, 0.3788], ["N", 0.0, 0.0, 0.3788], ["N", 0.1667, 0.3333, 0.3788], ["N", 0.3333, 0.6667, 0.3788], ["N", 0.3333, 0.1667, 0.3788], ["N", 0.5, 0.5, 0.3788], ["N", 0.6667, 0.8333, 0.3788], ["N", 0.5, 0.0, 0.3788], ["N", 0.6667, 0.3333, 0.3788], ["N", 0.8333, 0.6667, 0.3788], ["N", 0.8333, 0.1667, 0.3788], ["Ga", 0.0, 0.5, 0.3411], ["Ga", 0.1667, 0.8333, 0.3411], ["Ga", 0.0, 0.0, 0.3411], ["Ga", 0.1667, 0.3333, 0.3411], ["Ga", 0.3333, 0.6667, 0.3411], ["Ga", 0.3333, 0.1667, 0.3411], ["Ga", 0.5, 0.5, 0.3411], ["Ga", 0.6667, 0.8333, 0.3411], ["Ga", 0.5, 0.0, 0.3411], ["Ga", 0.6667, 0.3333, 0.3411], ["Ga", 0.8333, 0.6667, 0.3411], ["Ga", 0.8333, 0.1667, 0.3411], ["N", 0.1667, 0.6667, 0.3287], ["N", 0.3333, 1.0, 0.3287], ["N", 0.1667, 0.1667, 0.3287], ["N", 0.3333, 0.5, 0.3287], ["N", 0.5, 0.8333, 0.3287], ["N", 0.5, 0.3333, 0.3287], ["N", 0.6667, 0.6667, 0.3287], ["N", 0.8333, 1.0, 0.3287], ["N", 0.6667, 0.1667, 0.3287], ["N", 0.8333, 0.5, 0.3287], ["N", 0.0, 0.8333, 0.3287], ["N", 1.0, 0.3333, 0.3287], ["H", 0.3333, 1.0, 0.309], ["H", 0.1667, 0.1667, 0.309], ["H", 0.3333, 0.5, 0.309], ["H", 0.5, 0.8333, 0.309], ["H", 0.6667, 0.6667, 0.309], ["H", 0.6667, 0.1667, 0.309], ["H", 0.8333, 0.5, 0.309], ["H", 0.0, 0.8333, 0.309], ["H", 1.0, 0.3333, 0.309], ["Ga", 0.9951, 0.5, 0.9982], ["Ga", 0.1667, 0.829, 0.999], ["Ga", 0.9975, 0.9939, 0.9977], ["Ga", 0.1655, 0.3367, 0.0066], ["Ga", 0.3307, 0.665, 0.9963], ["Ga", 0.3306, 0.1655, 0.0067], ["Ga", 0.5, 0.4995, 0.9981], ["Ga", 0.6676, 0.833, 0.9978], ["Ga", 0.5006, 0.9983, 0.0068], ["Ga", 0.6698, 0.3352, 0.0066], ["Ga", 0.8303, 0.6666, 0.9986], ["Ga", 0.8384, 0.1609, 0.9967], ["N", 0.1658, 0.6628, 0.0118], ["N", 0.3336, 0.0002, 0.0129], ["N", 0.1647, 0.1668, 0.0124], ["N", 0.3355, 0.5009, 0.0119], ["N", 0.4974, 0.8306, 0.0119], ["N", 0.4993, 0.3312, 0.0127], ["N", 0.6627, 0.6644, 0.0121], ["N", 0.8344, 0.997, 0.0118], ["N", 0.6702, 0.1665, 0.0114], ["N", 0.8309, 0.5024, 0.0135], ["N", 0.001, 0.8309, 0.0121], ["N", 0.9962, 0.3318, 0.0121], ["Ga", 0.1669, 0.6658, 0.0492], ["Ga", 0.3313, 0.9975, 0.0517], ["Ga", 0.1635, 0.1648, 0.0515], ["Ga", 0.3358, 0.5028, 0.0503], ["Ga", 0.5, 0.8296, 0.0502], ["Ga", 0.5004, 0.3356, 0.0516], ["Ga", 0.6674, 0.6673, 0.0494], ["Ga", 0.8332, 0.9987, 0.0492], ["Ga", 0.6693, 0.1667, 0.0512], ["Ga", 0.8361, 0.5038, 0.0509], ["Ga", 0.9996, 0.8326, 0.0494], ["Ga", 0.9974, 0.3336, 0.0503], ["N", 0.0, 0.5, 0.0625], ["N", 0.1667, 0.8333, 0.0625], ["N", 0.0, 0.0, 0.0625], ["N", 0.1667, 0.3333, 0.0625], ["N", 0.3333, 0.6667, 0.0625], ["N", 0.3333, 0.1667, 0.0625], ["N", 0.5, 0.5, 0.0625], ["N", 0.6667, 0.8333, 0.0625], ["N", 0.5, 0.0, 0.0625], ["N", 0.6667, 0.3333, 0.0625], ["N", 0.8333, 0.6667, 0.0625], ["N", 0.8333, 0.1667, 0.0625], ["Ga", 0.0, 0.5, 0.1003], ["Ga", 0.1667, 0.8333, 0.1003], ["Ga", 0.0, 0.0, 0.1003], ["Ga", 0.1667, 0.3333, 0.1003], ["Ga", 0.3333, 0.6667, 0.1003], ["Ga", 0.3333, 0.1667, 0.1003], ["Ga", 0.5, 0.5, 0.1003], ["Ga", 0.6667, 0.8333, 0.1003], ["Ga", 0.5, 0.0, 0.1003], ["Ga", 0.6667, 0.3333, 0.1003], ["Ga", 0.8333, 0.6667, 0.1003], ["Ga", 0.8333, 0.1667, 0.1003], ["N", 0.1667, 0.6667, 0.1126], ["N", 0.3333, 1.0, 0.1126], ["N", 0.1667, 0.1667, 0.1126], ["N", 0.3333, 0.5, 0.1126], ["N", 0.5, 0.8333, 0.1126], ["N", 0.5, 0.3333, 0.1126], ["N", 0.6667, 0.6667, 0.1126], ["N", 0.8333, 1.0, 0.1126], ["N", 0.6667, 0.1667, 0.1126], ["N", 0.8333, 0.5, 0.1126], ["N", 0.0, 0.8333, 0.1126], ["N", 1.0, 0.3333, 0.1126], ["Ga", 0.1667, 0.6667, 0.1504], ["Ga", 0.3333, 1.0, 0.1504], ["Ga", 0.1667, 0.1667, 0.1504], ["Ga", 0.3333, 0.5, 0.1504], ["Ga", 0.5, 0.8333, 0.1504], ["Ga", 0.5, 0.3333, 0.1504], ["Ga", 0.6667, 0.6667, 0.1504], ["Ga", 0.8333, 1.0, 0.1504], ["Ga", 0.6667, 0.1667, 0.1504], ["Ga", 0.8333, 0.5, 0.1504], ["Ga", 0.0, 0.8333, 0.1504], ["Ga", 1.0, 0.3333, 0.1504], ["N", 0.0, 0.5, 0.1628], ["N", 0.1667, 0.8333, 0.1628], ["N", 0.0, 0.0, 0.1628], ["N", 0.1667, 0.3333, 0.1628], ["N", 0.3333, 0.6667, 0.1628], ["N", 0.3333, 0.1667, 0.1628], ["N", 0.5, 0.5, 0.1628], ["N", 0.6667, 0.8333, 0.1628], ["N", 0.5, 0.0, 0.1628], ["N", 0.6667, 0.3333, 0.1628], ["N", 0.8333, 0.6667, 0.1628], ["N", 0.8333, 0.1667, 0.1628], ["Ga", 0.0, 0.5, 0.2005], ["Ga", 0.1667, 0.8333, 0.2005], ["Ga", 0.0, 0.0, 0.2005], ["Ga", 0.1667, 0.3333, 0.2005], ["Ga", 0.3333, 0.6667, 0.2005], ["Ga", 0.3333, 0.1667, 0.2005], ["Ga", 0.5, 0.5, 0.2005], ["Ga", 0.6667, 0.8333, 0.2005], ["Ga", 0.5, 0.0, 0.2005], ["Ga", 0.6667, 0.3333, 0.2005], ["Ga", 0.8333, 0.6667, 0.2005], ["Ga", 0.8333, 0.1667, 0.2005], ["N", 0.1667, 0.6667, 0.2129], ["N", 0.3333, 1.0, 0.2129], ["N", 0.1667, 0.1667, 0.2129], ["N", 0.3333, 0.5, 0.2129], ["N", 0.5, 0.8333, 0.2129], ["N", 0.5, 0.3333, 0.2129], ["N", 0.6667, 0.6667, 0.2129], ["N", 0.8333, 1.0, 0.2129], ["N", 0.6667, 0.1667, 0.2129], ["N", 0.8333, 0.5, 0.2129], ["N", 0.0, 0.8333, 0.2129], ["N", 1.0, 0.3333, 0.2129], ["H", 0.3333, 1.0, 0.2326], ["H", 0.1667, 0.1667, 0.2326], ["H", 0.3333, 0.5, 0.2326], ["H", 0.5, 0.8333, 0.2326], ["H", 0.6667, 0.6667, 0.2326], ["H", 0.6667, 0.1667, 0.2326], ["H", 0.8333, 0.5, 0.2326], ["H", 0.0, 0.8333, 0.2326], ["H", 1.0, 0.3333, 0.2326], ["O", 0.3454, 0.2265, 0.5744], ["Sr", 0.1175, 0.3084, 0.6916], ["O", 0.0703, 0.3921, 0.9219], ["O", 0.2836, 0.2417, 0.923], ["O", 0.9257, 0.023, 0.7459], ["O", 0.8572, 0.0883, 0.8396], ["O", 0.3654, 0.2787, 0.7921], ["O", 0.9893, 0.5077, 0.5799], ["Sr", 0.4225, 0.9551, 0.6678], ["Sr", 0.7511, 0.6667, 0.6424], ["O", 0.9888, 0.3336, 0.633], ["O", 0.0332, 0.5092, 0.833], ["O", 0.6095, 0.1505, 0.8149], ["Mg", 0.6509, 0.6608, 0.9501], ["Sr", 0.4056, 0.2695, 0.7197], ["Sr", 0.2201, 0.1992, 0.8759], ["O", 0.5266, 0.1969, 0.7514], ["Sr", 0.1682, 0.591, 0.6383], ["Sr", 0.2817, 0.8333, 0.8681], ["O", 0.6274, 0.0605, 0.6966], ["O", 0.5055, 0.4769, 0.9639], ["Sr", 0.5288, 0.8839, 0.9322], ["O", 0.6098, 0.948, 0.8869], ["O", 0.5013, 0.0095, 0.5771], ["Sr", 0.6592, 0.5901, 0.7075], ["Sr", 0.4498, 0.9409, 0.732], ["Mg", 0.8474, 0.854, 0.5898], ["Sr", 0.8523, 0.787, 0.8961], ["O", 0.1575, 0.3252, 0.5792], ["O", 0.8442, 0.1516, 0.9627], ["O", 0.5871, 0.8115, 0.7375], ["Mg", 0.5913, 0.1161, 0.7782], ["Mg", 0.2844, 0.3726, 0.7712], ["Sr", 0.067, 0.63, 0.7095], ["O", 0.9591, 0.0472, 0.8885], ["Mg", 0.1669, 0.1605, 0.5925], ["Sr", 0.1198, 0.9846, 0.6525], ["O", 0.9072, 0.7267, 0.7179], ["Sr", 0.0654, 0.975, 0.7181], ["O", 0.2862, 0.6797, 0.6799], ["Mg", 0.747, 0.9677, 0.7613], ["O", 0.849, 0.7754, 0.8529], ["Sr", 0.7486, 0.9367, 0.7019], ["O", 0.5261, 0.4831, 0.7461], ["Mg", 0.5861, 0.1189, 0.8905], ["Sr", 0.8226, 0.3037, 0.9349], ["O", 0.4794, 0.9087, 0.7786], ["Sr", 0.0763, 0.758, 0.5977], ["Sr", 0.4824, 0.6807, 0.8748], ["O", 0.3971, 0.5847, 0.6328], ["Sr", 0.1352, 0.6416, 0.9362], ["O", 0.9908, 0.3772, 0.7194], ["Sr", 0.7641, 0.3455, 0.6503], ["Sr", 0.3177, 0.4908, 0.9268], ["O", 0.8329, 0.6702, 0.5786], ["Sr", 0.8759, 0.279, 0.8087], ["Sr", 0.0206, 0.151, 0.9323], ["O", 0.9241, 0.5895, 0.6298], ["O", 0.386, 0.7472, 0.8391], ["O", 0.778, 0.1601, 0.7636], ["Mg", 0.0096, 0.8241, 0.9516], ["Sr", 0.4226, 0.18, 0.8285], ["O", 0.6395, 0.1047, 0.6278], ["O", 0.4029, 0.0925, 0.8777], ["Sr", 0.5277, 0.3612, 0.9254], ["Mg", 0.4322, 0.6313, 0.6693], ["O", 0.7369, 0.4936, 0.7895], ["Mg", 0.5543, 0.3727, 0.7733], ["O", 0.9851, 0.0648, 0.6797], ["O", 0.8565, 0.171, 0.5786], ["O", 0.6375, 0.3839, 0.6861], ["O", 0.649, 0.8216, 0.9635], ["Sr", 0.1018, 0.0699, 0.7924], ["Mg", 0.5165, 0.7447, 0.7734], ["O", 0.6354, 0.7365, 0.674], ["O", 0.1505, 0.0651, 0.8374], ["Sr", 0.3452, 0.5796, 0.7287], ["Sr", 0.4482, 0.1592, 0.6063], ["Mg", 0.0, 0.2365, 0.7506], ["O", 0.0331, 0.9834, 0.5758], ["O", 0.1902, 0.8497, 0.9647], ["O", 0.3283, 0.6539, 0.962], ["O", 0.5493, 0.1426, 0.929], ["Sr", 0.4366, 0.3534, 0.6555], ["Mg", 0.0045, 0.3468, 0.5944], ["Sr", 0.6125, 0.9316, 0.8224], ["O", 0.9474, 0.4895, 0.9654], ["O", 0.0373, 0.0025, 0.964], ["O", 0.2714, 0.8603, 0.628], ["O", 0.793, 0.246, 0.8884], ["Mg", 0.8043, 0.0808, 0.8759], ["O", 0.3256, 0.6496, 0.5787], ["Mg", 0.9515, 0.9792, 0.8481], ["O", 0.7011, 0.8327, 0.7891], ["Sr", 0.2241, 0.7449, 0.7834], ["Sr", 0.399, 0.4835, 0.5942], ["O", 0.2838, 0.0419, 0.6906], ["Sr", 0.8148, 0.7114, 0.7658], ["Sr", 0.4795, 0.8301, 0.6064], ["O", 0.3256, 0.7188, 0.9044], ["O", 0.8265, 0.6825, 0.9637], ["O", 0.0408, 0.812, 0.7892], ["Sr", 0.8615, 0.0816, 0.6392], ["O", 0.2542, 0.1828, 0.6267], ["O", 0.9023, 0.8914, 0.6254], ["Sr", 0.8971, 0.6357, 0.8221], ["O", 0.3391, 0.5739, 0.7778], ["O", 0.379, 0.4578, 0.6897], ["Mg", 0.7895, 0.4914, 0.5974], ["O", 0.1989, 0.2844, 0.736], ["Sr", 0.0389, 0.4093, 0.8757], ["Mg", 0.6853, 0.1486, 0.5906], ["Sr", 0.2878, 0.0234, 0.9258], ["O", 0.5988, 0.6165, 0.9138], ["O", 0.6651, 0.8219, 0.5793], ["O", 0.6181, 0.4238, 0.6231], ["O", 0.2774, 0.4359, 0.8686], ["O", 0.0857, 0.2908, 0.7867], ["O", 0.0606, 0.8086, 0.9161], ["Sr", 0.2469, 0.4996, 0.8222], ["O", 0.2381, 0.7322, 0.739], ["Sr", 0.7369, 0.2721, 0.7226], ["O", 0.6764, 0.3144, 0.5782]]}, "structure_after_r2scan": {"lattice_angstrom": [[9.567, 5.524, 0.0], [-9.567, 5.524, 0.0], [0.0, 0.0, 51.806]], "sites_fractional": [["Ga", 0.0004, 0.5022, 0.5444], ["Ga", 0.1683, 0.8342, 0.5336], ["Ga", 0.0027, 0.9984, 0.5417], ["Ga", 0.1632, 0.331, 0.5435], ["Ga", 0.3362, 0.6643, 0.5439], ["Ga", 0.3332, 0.1728, 0.5415], ["Ga", 0.5004, 0.4992, 0.5342], ["Ga", 0.6634, 0.8363, 0.5439], ["Ga", 0.4997, 0.9997, 0.5424], ["Ga", 0.6699, 0.3304, 0.5437], ["Ga", 0.8282, 0.6613, 0.5429], ["Ga", 0.8386, 0.167, 0.5434], ["N", 0.1696, 0.6663, 0.5296], ["N", 0.3342, 0.0046, 0.5289], ["N", 0.1642, 0.1668, 0.5287], ["N", 0.3305, 0.495, 0.529], ["N", 0.4983, 0.8328, 0.5295], ["N", 0.5059, 0.3339, 0.5287], ["N", 0.6669, 0.6697, 0.5293], ["N", 0.8349, 0.9988, 0.53], ["N", 0.6692, 0.1654, 0.5297], ["N", 0.8332, 0.4993, 0.53], ["N", 0.9964, 0.8275, 0.5288], ["N", 0.0015, 0.3371, 0.5299], ["Ga", 0.1666, 0.6634, 0.4914], ["Ga", 0.3362, 0.0028, 0.4909], ["Ga", 0.1658, 0.1673, 0.4918], ["Ga", 0.3304, 0.4988, 0.4912], ["Ga", 0.5001, 0.8334, 0.4923], ["Ga", 0.5017, 0.3318, 0.491], ["Ga", 0.6688, 0.6698, 0.4913], ["Ga", 0.8332, 0.0006, 0.4925], ["Ga", 0.668, 0.1669, 0.4924], ["Ga", 0.8334, 0.4994, 0.4925], ["Ga", 0.9973, 0.8328, 0.4909], ["Ga", 0.9996, 0.3334, 0.4925], ["N", 0.0, 0.5, 0.4791], ["N", 0.1667, 0.8333, 0.4791], ["N", 0.0, 0.0, 0.4791], ["N", 0.1667, 0.3333, 0.4791], ["N", 0.3333, 0.6667, 0.4791], ["N", 0.3333, 0.1667, 0.4791], ["N", 0.5, 0.5, 0.4791], ["N", 0.6667, 0.8333, 0.4791], ["N", 0.5, 0.0, 0.4791], ["N", 0.6667, 0.3333, 0.4791], ["N", 0.8333, 0.6667, 0.4791], ["N", 0.8333, 0.1667, 0.4791], ["Ga", 0.0, 0.5, 0.4413], ["Ga", 0.1667, 0.8333, 0.4413], ["Ga", 0.0, 0.0, 0.4413], ["Ga", 0.1667, 0.3333, 0.4413], ["Ga", 0.3333, 0.6667, 0.4413], ["Ga", 0.3333, 0.1667, 0.4413], ["Ga", 0.5, 0.5, 0.4413], ["Ga", 0.6667, 0.8333, 0.4413], ["Ga", 0.5, 0.0, 0.4413], ["Ga", 0.6667, 0.3333, 0.4413], ["Ga", 0.8333, 0.6667, 0.4413], ["Ga", 0.8333, 0.1667, 0.4413], ["N", 0.1667, 0.6667, 0.429], ["N", 0.3333, 1.0, 0.429], ["N", 0.1667, 0.1667, 0.429], ["N", 0.3333, 0.5, 0.429], ["N", 0.5, 0.8333, 0.429], ["N", 0.5, 0.3333, 0.429], ["N", 0.6667, 0.6667, 0.429], ["N", 0.8333, 1.0, 0.429], ["N", 0.6667, 0.1667, 0.429], ["N", 0.8333, 0.5, 0.429], ["N", 0.0, 0.8333, 0.429], ["N", 1.0, 0.3333, 0.429], ["Ga", 0.1667, 0.6667, 0.3912], ["Ga", 0.3333, 1.0, 0.3912], ["Ga", 0.1667, 0.1667, 0.3912], ["Ga", 0.3333, 0.5, 0.3912], ["Ga", 0.5, 0.8333, 0.3912], ["Ga", 0.5, 0.3333, 0.3912], ["Ga", 0.6667, 0.6667, 0.3912], ["Ga", 0.8333, 1.0, 0.3912], ["Ga", 0.6667, 0.1667, 0.3912], ["Ga", 0.8333, 0.5, 0.3912], ["Ga", 0.0, 0.8333, 0.3912], ["Ga", 1.0, 0.3333, 0.3912], ["N", 0.0, 0.5, 0.3788], ["N", 0.1667, 0.8333, 0.3788], ["N", 0.0, 0.0, 0.3788], ["N", 0.1667, 0.3333, 0.3788], ["N", 0.3333, 0.6667, 0.3788], ["N", 0.3333, 0.1667, 0.3788], ["N", 0.5, 0.5, 0.3788], ["N", 0.6667, 0.8333, 0.3788], ["N", 0.5, 0.0, 0.3788], ["N", 0.6667, 0.3333, 0.3788], ["N", 0.8333, 0.6667, 0.3788], ["N", 0.8333, 0.1667, 0.3788], ["Ga", 0.0, 0.5, 0.3411], ["Ga", 0.1667, 0.8333, 0.3411], ["Ga", 0.0, 0.0, 0.3411], ["Ga", 0.1667, 0.3333, 0.3411], ["Ga", 0.3333, 0.6667, 0.3411], ["Ga", 0.3333, 0.1667, 0.3411], ["Ga", 0.5, 0.5, 0.3411], ["Ga", 0.6667, 0.8333, 0.3411], ["Ga", 0.5, 0.0, 0.3411], ["Ga", 0.6667, 0.3333, 0.3411], ["Ga", 0.8333, 0.6667, 0.3411], ["Ga", 0.8333, 0.1667, 0.3411], ["N", 0.1667, 0.6667, 0.3287], ["N", 0.3333, 1.0, 0.3287], ["N", 0.1667, 0.1667, 0.3287], ["N", 0.3333, 0.5, 0.3287], ["N", 0.5, 0.8333, 0.3287], ["N", 0.5, 0.3333, 0.3287], ["N", 0.6667, 0.6667, 0.3287], ["N", 0.8333, 1.0, 0.3287], ["N", 0.6667, 0.1667, 0.3287], ["N", 0.8333, 0.5, 0.3287], ["N", 0.0, 0.8333, 0.3287], ["N", 1.0, 0.3333, 0.3287], ["H", 0.3333, 1.0, 0.309], ["H", 0.1667, 0.1667, 0.309], ["H", 0.3333, 0.5, 0.309], ["H", 0.5, 0.8333, 0.309], ["H", 0.6667, 0.6667, 0.309], ["H", 0.6667, 0.1667, 0.309], ["H", 0.8333, 0.5, 0.309], ["H", 0.0, 0.8333, 0.309], ["H", 1.0, 0.3333, 0.309], ["Ga", 0.9964, 0.5023, 0.998], ["Ga", 0.167, 0.8299, 0.9989], ["Ga", 0.998, 0.9965, 0.9979], ["Ga", 0.1672, 0.3381, 0.0058], ["Ga", 0.3304, 0.6647, 0.9957], ["Ga", 0.3308, 0.1661, 0.0055], ["Ga", 0.5023, 0.5006, 0.9978], ["Ga", 0.6673, 0.8341, 0.9974], ["Ga", 0.5008, 0.9995, 0.0055], ["Ga", 0.6705, 0.3373, 0.0051], ["Ga", 0.8311, 0.6684, 0.9983], ["Ga", 0.8384, 0.1628, 0.9963], ["N", 0.1668, 0.6644, 0.0119], ["N", 0.3344, 0.0015, 0.0129], ["N", 0.1658, 0.1683, 0.0126], ["N", 0.3373, 0.5016, 0.0118], ["N", 0.4975, 0.8318, 0.0117], ["N", 0.4995, 0.3313, 0.0126], ["N", 0.664, 0.6665, 0.0122], ["N", 0.8341, 0.9987, 0.0117], ["N", 0.6702, 0.168, 0.0114], ["N", 0.8312, 0.5038, 0.0134], ["N", 0.0018, 0.8331, 0.0122], ["N", 0.9979, 0.3336, 0.0119], ["Ga", 0.167, 0.6661, 0.049], ["Ga", 0.3317, 0.9979, 0.0512], ["Ga", 0.1639, 0.1652, 0.0511], ["Ga", 0.336, 0.5028, 0.0498], ["Ga", 0.4998, 0.8301, 0.0497], ["Ga", 0.5005, 0.3354, 0.051], ["Ga", 0.6675, 0.6675, 0.0491], ["Ga", 0.833, 0.9988, 0.0489], ["Ga", 0.669, 0.167, 0.0506], ["Ga", 0.8354, 0.5036, 0.0506], ["Ga", 0.9995, 0.8327, 0.0492], ["Ga", 0.9977, 0.3337, 0.0499], ["N", 0.0, 0.5, 0.0625], ["N", 0.1667, 0.8333, 0.0625], ["N", 0.0, 0.0, 0.0625], ["N", 0.1667, 0.3333, 0.0625], ["N", 0.3333, 0.6667, 0.0625], ["N", 0.3333, 0.1667, 0.0625], ["N", 0.5, 0.5, 0.0625], ["N", 0.6667, 0.8333, 0.0625], ["N", 0.5, 0.0, 0.0625], ["N", 0.6667, 0.3333, 0.0625], ["N", 0.8333, 0.6667, 0.0625], ["N", 0.8333, 0.1667, 0.0625], ["Ga", 0.0, 0.5, 0.1003], ["Ga", 0.1667, 0.8333, 0.1003], ["Ga", 0.0, 0.0, 0.1003], ["Ga", 0.1667, 0.3333, 0.1003], ["Ga", 0.3333, 0.6667, 0.1003], ["Ga", 0.3333, 0.1667, 0.1003], ["Ga", 0.5, 0.5, 0.1003], ["Ga", 0.6667, 0.8333, 0.1003], ["Ga", 0.5, 0.0, 0.1003], ["Ga", 0.6667, 0.3333, 0.1003], ["Ga", 0.8333, 0.6667, 0.1003], ["Ga", 0.8333, 0.1667, 0.1003], ["N", 0.1667, 0.6667, 0.1126], ["N", 0.3333, 1.0, 0.1126], ["N", 0.1667, 0.1667, 0.1126], ["N", 0.3333, 0.5, 0.1126], ["N", 0.5, 0.8333, 0.1126], ["N", 0.5, 0.3333, 0.1126], ["N", 0.6667, 0.6667, 0.1126], ["N", 0.8333, 1.0, 0.1126], ["N", 0.6667, 0.1667, 0.1126], ["N", 0.8333, 0.5, 0.1126], ["N", 0.0, 0.8333, 0.1126], ["N", 1.0, 0.3333, 0.1126], ["Ga", 0.1667, 0.6667, 0.1504], ["Ga", 0.3333, 1.0, 0.1504], ["Ga", 0.1667, 0.1667, 0.1504], ["Ga", 0.3333, 0.5, 0.1504], ["Ga", 0.5, 0.8333, 0.1504], ["Ga", 0.5, 0.3333, 0.1504], ["Ga", 0.6667, 0.6667, 0.1504], ["Ga", 0.8333, 1.0, 0.1504], ["Ga", 0.6667, 0.1667, 0.1504], ["Ga", 0.8333, 0.5, 0.1504], ["Ga", 0.0, 0.8333, 0.1504], ["Ga", 1.0, 0.3333, 0.1504], ["N", 0.0, 0.5, 0.1628], ["N", 0.1667, 0.8333, 0.1628], ["N", 0.0, 0.0, 0.1628], ["N", 0.1667, 0.3333, 0.1628], ["N", 0.3333, 0.6667, 0.1628], ["N", 0.3333, 0.1667, 0.1628], ["N", 0.5, 0.5, 0.1628], ["N", 0.6667, 0.8333, 0.1628], ["N", 0.5, 0.0, 0.1628], ["N", 0.6667, 0.3333, 0.1628], ["N", 0.8333, 0.6667, 0.1628], ["N", 0.8333, 0.1667, 0.1628], ["Ga", 0.0, 0.5, 0.2005], ["Ga", 0.1667, 0.8333, 0.2005], ["Ga", 0.0, 0.0, 0.2005], ["Ga", 0.1667, 0.3333, 0.2005], ["Ga", 0.3333, 0.6667, 0.2005], ["Ga", 0.3333, 0.1667, 0.2005], ["Ga", 0.5, 0.5, 0.2005], ["Ga", 0.6667, 0.8333, 0.2005], ["Ga", 0.5, 0.0, 0.2005], ["Ga", 0.6667, 0.3333, 0.2005], ["Ga", 0.8333, 0.6667, 0.2005], ["Ga", 0.8333, 0.1667, 0.2005], ["N", 0.1667, 0.6667, 0.2129], ["N", 0.3333, 1.0, 0.2129], ["N", 0.1667, 0.1667, 0.2129], ["N", 0.3333, 0.5, 0.2129], ["N", 0.5, 0.8333, 0.2129], ["N", 0.5, 0.3333, 0.2129], ["N", 0.6667, 0.6667, 0.2129], ["N", 0.8333, 1.0, 0.2129], ["N", 0.6667, 0.1667, 0.2129], ["N", 0.8333, 0.5, 0.2129], ["N", 0.0, 0.8333, 0.2129], ["N", 1.0, 0.3333, 0.2129], ["H", 0.3333, 1.0, 0.2326], ["H", 0.1667, 0.1667, 0.2326], ["H", 0.3333, 0.5, 0.2326], ["H", 0.5, 0.8333, 0.2326], ["H", 0.6667, 0.6667, 0.2326], ["H", 0.6667, 0.1667, 0.2326], ["H", 0.8333, 0.5, 0.2326], ["H", 0.0, 0.8333, 0.2326], ["H", 1.0, 0.3333, 0.2326], ["O", 0.334, 0.2093, 0.575], ["Sr", 0.107, 0.3173, 0.6921], ["O", 0.0648, 0.4037, 0.9192], ["O", 0.2745, 0.2484, 0.9234], ["O", 0.9023, 0.0298, 0.744], ["O", 0.8555, 0.1194, 0.8414], ["O", 0.3606, 0.3055, 0.7949], ["O", 0.0078, 0.5208, 0.5792], ["Sr", 0.4048, 0.9471, 0.6694], ["Sr", 0.7386, 0.6596, 0.6483], ["O", 0.979, 0.3367, 0.6333], ["O", 0.0331, 0.5248, 0.8324], ["O", 0.6039, 0.1736, 0.8167], ["Mg", 0.6511, 0.6626, 0.9498], ["Sr", 0.3882, 0.2784, 0.7224], ["Sr", 0.2116, 0.2026, 0.8766], ["O", 0.5213, 0.2215, 0.7534], ["Sr", 0.1505, 0.5949, 0.6404], ["Sr", 0.3326, 0.8499, 0.8686], ["O", 0.6109, 0.0733, 0.6971], ["O", 0.519, 0.4766, 0.9642], ["Sr", 0.5324, 0.8913, 0.9306], ["O", 0.588, 0.9665, 0.884], ["O", 0.4942, 0.0098, 0.577], ["Sr", 0.6434, 0.5994, 0.7109], ["Sr", 0.4417, 0.9619, 0.7344], ["Mg", 0.8346, 0.8482, 0.5912], ["Sr", 0.8525, 0.8019, 0.8971], ["O", 0.1488, 0.3197, 0.579], ["O", 0.8411, 0.1582, 0.9624], ["O", 0.5692, 0.8272, 0.7386], ["Mg", 0.5811, 0.1364, 0.7802], ["Mg", 0.2834, 0.3925, 0.7699], ["Sr", 0.045, 0.6338, 0.7121], ["O", 0.9393, 0.0556, 0.8903], ["Mg", 0.1557, 0.1552, 0.5919], ["Sr", 0.1071, 0.9913, 0.6522], ["O", 0.895, 0.7417, 0.7189], ["Sr", 0.0525, 0.9919, 0.718], ["O", 0.265, 0.6722, 0.6823], ["Mg", 0.7324, 0.9842, 0.7616], ["O", 0.803, 0.7876, 0.8539], ["Sr", 0.7332, 0.9479, 0.7026], ["O", 0.4893, 0.4885, 0.7481], ["Mg", 0.5804, 0.1421, 0.8913], ["Sr", 0.8209, 0.3153, 0.9347], ["O", 0.4666, 0.9272, 0.7806], ["Sr", 0.0509, 0.749, 0.5992], ["Sr", 0.5231, 0.6774, 0.8684], ["O", 0.3766, 0.6114, 0.6333], ["Sr", 0.133, 0.6494, 0.9355], ["O", 0.9801, 0.3842, 0.7207], ["Sr", 0.7596, 0.3431, 0.6513], ["Sr", 0.3145, 0.5075, 0.9199], ["O", 0.8164, 0.665, 0.5783], ["Sr", 0.8747, 0.2992, 0.8079], ["Sr", 0.0238, 0.1675, 0.9327], ["O", 0.895, 0.5764, 0.6294], ["O", 0.4068, 0.7458, 0.8384], ["O", 0.7648, 0.175, 0.765], ["Mg", 0.0114, 0.8356, 0.952], ["Sr", 0.4282, 0.2123, 0.8307], ["O", 0.6298, 0.1099, 0.6281], ["O", 0.4042, 0.1288, 0.8795], ["Sr", 0.5179, 0.3654, 0.9233], ["Mg", 0.4159, 0.6274, 0.6698], ["O", 0.7281, 0.5242, 0.7909], ["Mg", 0.546, 0.3982, 0.7752], ["O", 0.9703, 0.0721, 0.6792], ["O", 0.849, 0.1791, 0.5787], ["O", 0.651, 0.411, 0.6872], ["O", 0.6455, 0.8225, 0.9632], ["Sr", 0.1076, 0.094, 0.7939], ["Mg", 0.5024, 0.7608, 0.7751], ["O", 0.6164, 0.7398, 0.6767], ["O", 0.1283, 0.0723, 0.8388], ["Sr", 0.3356, 0.6043, 0.7283], ["Sr", 0.422, 0.1349, 0.6084], ["Mg", 0.9904, 0.2449, 0.7508], ["O", 0.0203, 0.9764, 0.5763], ["O", 0.1908, 0.8562, 0.9649], ["O", 0.3209, 0.646, 0.9618], ["O", 0.5459, 0.15, 0.9303], ["Sr", 0.4254, 0.3201, 0.6615], ["Mg", 0.0013, 0.3524, 0.5947], ["Sr", 0.6151, 0.9553, 0.8225], ["O", 0.9472, 0.496, 0.9656], ["O", 0.0402, 0.0144, 0.9643], ["O", 0.2526, 0.8713, 0.6287], ["O", 0.7837, 0.2633, 0.889], ["Mg", 0.789, 0.094, 0.8769], ["O", 0.3446, 0.639, 0.5774], ["Mg", 0.9309, 0.9929, 0.8486], ["O", 0.6915, 0.8522, 0.7896], ["Sr", 0.2107, 0.7555, 0.7839], ["Sr", 0.3802, 0.4599, 0.6021], ["O", 0.2888, 0.0769, 0.6869], ["Sr", 0.8163, 0.7452, 0.7674], ["Sr", 0.4747, 0.8236, 0.6057], ["O", 0.3301, 0.7319, 0.9065], ["O", 0.83, 0.6932, 0.9639], ["O", 0.0333, 0.8306, 0.7908], ["Sr", 0.852, 0.0819, 0.639], ["O", 0.2413, 0.1912, 0.6264], ["O", 0.8843, 0.8799, 0.6269], ["Sr", 0.892, 0.6578, 0.8234], ["O", 0.322, 0.591, 0.7772], ["O", 0.3681, 0.454, 0.6895], ["Mg", 0.7477, 0.4907, 0.6], ["O", 0.1809, 0.2758, 0.7365], ["Sr", 0.0234, 0.4035, 0.8726], ["Mg", 0.6764, 0.1537, 0.5912], ["Sr", 0.2847, 0.0315, 0.9254], ["O", 0.605, 0.6266, 0.9132], ["O", 0.6683, 0.8404, 0.5788], ["O", 0.5846, 0.4305, 0.6243], ["O", 0.2946, 0.4485, 0.8698], ["O", 0.0797, 0.3029, 0.7865], ["O", 0.0581, 0.8223, 0.9166], ["Sr", 0.2483, 0.5063, 0.8212], ["O", 0.2278, 0.7556, 0.739], ["Sr", 0.7263, 0.2849, 0.7235], ["O", 0.6697, 0.3208, 0.5789]]}, "definitions": "The barrier for holes is the channel's valence edge less the insulator's, and that for electrons is the insulator's conduction edge less the channel's. By our own rule, the glass's valence edge passes over one filled level for every 20 anions, which in oxides usually puts it 0.2 to 0.7 eV under the highest, and with nitrogen can put it further. Its conduction edge passes over up to as many empty levels that are spread over fewer than ten atoms.", "run_times": ["r²SCAN and HSE06 on the channel's crystal (4 atoms): 11 s on 16 vCPUs (Intel Xeon).", "melt, quench and vibrations of the glass with PET-MAD, 6 runs (108 atoms): 1,718 to 2,074 s each on 4 vCPUs (AMD EPYC).", "r²SCAN relaxation of the glass in the DFT code, 6 runs (108 atoms): 118 to 768 s each on 16 vCPUs (AMD EPYC, Intel Xeon).", "levels of the glass in the DFT code, once with HSE06 and twice with dielectric-dependent PBE0, 6 runs (108 atoms): 316 to 507 s each on 16 vCPUs (AMD EPYC, Intel Xeon).", "melt and quench of the insulator on the channel with PET-MAD, 10 runs (291 atoms): 641 to 1,839 s each on 16 vCPUs (AMD EPYC, Intel Xeon).", "r²SCAN relaxation of the stack in the DFT code, 10 runs (381 atoms): 611 to 1,734 s each on 16 vCPUs (AMD EPYC, Intel Xeon)."]}